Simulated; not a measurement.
{"formula": "MgCo3In2", "space_group": "P4/mmm", "property": "altermagnetism and spin splitting", "method": {"name": "r²SCAN", "program": "dft", "known_error": "Its classing of a given order agreed with a second analysis for all 137 antiferromagnets in our tests, so it is as sure as the calculated order and structure."}, "notes": ["The remaining notes are on the crystal's structure and ground state.", "r²SCAN puts the magnetic metals Cr, Fe and Co too low in energy beside many of their compounds, so one that has been made can seem unstable, most of all where that element is among its competing phases.", "r²SCAN can give a metal moments that are too large, or that the real one lacks, and can choose the wrong order."], "caution": "The crystal's structure or ground state is in some doubt; see the notes after the results.", "structure": {"cell": {"a": 3.154, "c": 9.191}, "sites": [["Mg", "1a", 0, 0, 0], ["Co", "1d", 0.5, 0.5, 0.5], ["Co", "2h", 0.5, 0.5, 0.1669], ["In", "2g", 0, 0, 0.3289]], "relaxed_in": "r²SCAN", "starting_structure": "a guess, made by putting other elements into a known structure and scaling its cell"}, "values": {"is_altermagnet": false, "largest_spin_moment_within_a_sphere_μB": 1.54}, "ground_state": {"method": "r²SCAN", "program": "dft", "energy_above_hull_meV_per_atom": 227, "magnetic_order": "antiferromagnetic"}, "notes_on_the_results": {"notes": ["In the calculated order, spins are opposed in all of the Co1–Co2 pairs at 3.06 Å and in all of the Co2–Co2 pairs at 3.07 Å. An element's sites are numbered as they come in the structure. The real crystal's pattern can be another.", "It isn't an altermagnet, since a translation takes one spin's atoms to the other's, which makes the two spins' bands the same at every k-point. None of the orders that were searched is one.", "The remaining notes are on the crystal's structure and ground state.", "In its magnetic order, a distortion strains the crystal by up to 1.7%, which is averaged out in the structure that is given."]}}